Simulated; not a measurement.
{"formula": "Li2AgBiBr6", "space_group": "C2", "property": "band gap", "method": {"name": "HSE06, without phonons or spin–orbit coupling, but for the values that name the coupling", "program": "dft", "known_error": "In our tests on 56 compounds of Tl, Pb or Bi, HSE06 without spin–orbit coupling missed the measured gap by 0.5 eV on average, and was usually too wide."}, "notes": ["HSE06's band edges were sought on its k-mesh, at points where the ground state's bands lie at or near their edges, and where its own levels pointed to a narrower gap. So a place that symmetry doesn't fix is usually taken from those bands, and is only rough.", "The change that spin–orbit coupling makes to the gap is from HSE06 made self-consistent with it.", "In our tests on 16 gaps under 4 eV, HSE06 with the coupling was 0.2 eV narrower than measured on average, and it can be 1 eV narrower in an ionic crystal.", "Coordinates of k are in the reciprocal axes of the conventional cell."], "structure": {"cell": {"a": 6.888, "b": 12.019, "c": 6.92, "beta": 109.33}, "sites": [["Li", "2a", 0, 0, 0], ["Li", "2a", 0, 0.3399, 0], ["Ag", "2b", 0, 0.5075, 0.5], ["Bi", "2a", 0, 0.6687, 0], ["Br", "4c", 0.2327, 0.1661, 0.2413], ["Br", "4c", 0.2505, 0.4957, 0.2449], ["Br", "4c", 0.2462, 0.3416, 0.7618]], "relaxed_in": "r²SCAN+rVV10", "starting_structure": "a calculated one, made by putting other elements into a structure from the Materials Project or the Crystallography Open Database and relaxing it with the learned potential PET-OMat"}, "values": {"band_gap_eV": 3.62, "gap_type": "indirect, but nearly direct", "valence_top_at": "near k = (0.18, 0.05, −0.55)", "conduction_bottom_at": "zone-boundary point k = (0, 0, 0.5)", "least_direct_gap_eV": 3.63, "least_direct_gap_at": "zone-boundary point k = (0, 0, 0.5)", "band_gap_with_spin_orbit_eV": 2.75, "gap_type_with_spin_orbit": "indirect", "least_direct_gap_with_spin_orbit_eV": 2.82}, "ground_state": {"method": "r²SCAN+rVV10", "program": "dft", "energy_above_hull_meV_per_atom": 6, "band_gap_eV": 3.03, "band_gap_with_spin_orbit_eV": 2.21, "magnetic_order": "none"}, "notes_on_the_results": {"notes": ["At their nearest, the two edges' k-points lie 0.16 Å⁻¹ apart."]}, "run_times": {"this_property": ["HSE06 single point with band energies, 2 runs (10 atoms): 14 s (20 k-points, bands at 4 k-points) and 27 s (3×3×3 k-mesh, bands at 10 k-points) on 16 vCPUs (AMD EPYC).", "HSE06+SOC single point with band energies (10 atoms, 20 k-points, bands at 4 k-points): 73 s on 16 vCPUs (AMD EPYC).", "Together these used 30 vCPU-minutes."]}}